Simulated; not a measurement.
{"material": "amorphous SiO₂/largely crystalline HfO₂ with an oxide layer of 75% Pr and 25% Zr", "family": "dipole layers between amorphous silica and largely crystalline hafnia", "design": {"dopant": "Zr", "codopant": "Pr", "share": 75}, "added_cations_1e14_per_cm2": {"Pr": 5.44, "Zr": 1.81}, "method": "Learned potentials made this structure. NEP89 quenched the two films, and PET-MAD relaxed them, and then, with every mass set to 25 u, melted the middle of the stack at 5000 K, held it at 3200 K for 4.5 ps, cooled it to 1400 K in 9 ps and then to 100 K, and relaxed it. r²SCAN in our DFT code at 500 eV (PAW, Γ point, dipole correction) then relaxed it for up to 12 steps, towards 0.12 eV/Å. Atoms tagged 0 stayed where the potentials put them, and those tagged 2 moved as one body. The undoped stacks' and crystalline oxides' values were calculated beforehand in our DFT code, with the same PAW files. A threshold shift is the vacuum step of a blank, which is the same stack with a layer of HfO₂, less this stack's. The learned potential is poor for open 4f shells, so it melted La in place of Pr, and only the DFT relaxation tells the two apart. There Pr is trivalent, with its 4f electrons held in the core, so their levels are left out of the gap.", "check_against_measurements": "This method missed its check: for six elements, differences between mean shifts were 0.32 V off, where 0.25 was allowed and predicting no change gives 0.44. That supports a large change's direction, and not its size. The other quantities are unchecked. No measured shift was compared for Pr. No measured shift was compared for Zr.", "limits": "There is no silicon channel, gate metal or fixed charge, and the layer was put at the interface by hand. The potentials have no explicit long-range electrostatics. PET-MAD's energies favour large dipoles more than r²SCAN's do, so it probably exaggerates differences between layers. The slab's free faces can set its gap. The melt's height is fixed by an assumed volume for each oxide, which the added thickness mostly repeats.", "note": "This is one small glass. Its step scatters from glass to glass by 0.6 to 1.2 V, depending on the layer, so only the mean of many is a prediction. A state's shares are as our DFT code divides it among the atoms, and another division would give other shares.", "caution": "Some of these results are doubtful; see the notes after them.", "zero_of_the_shifts": "The blank only adds HfO₂ to HfO₂, which should shift nothing, yet its vacuum step lies 0.26 ± 0.05 V from that of the stack with no layer, for an unknown cause. So the zero of these shifts is unsure by about that much, and those from the blank were mostly more negative than the measured ones.", "threshold_shift_of_all_cells_V": {"mean": -0.411, "standard_error": 0.062, "cells": 128, "mean_from_the_stack_with_no_layer": -0.146}, "r2SCAN": {"vacuum_step_hafnia_less_silica_eV": -1.216, "slab_gap_eV": 3.688, "highest_filled_state_shares": {"O": 0.92, "Si": 0.0, "Hf": 0.01, "Pr": 0.07, "Zr": 0.0}, "lowest_empty_state_shares": {"O": 0.39, "Si": 0.0, "Hf": 0.6, "Pr": 0.0, "Zr": 0.0}, "threshold_shift_V": -0.625, "largest_force_left_eV_per_angstrom": 0.115, "dopants": {"Pr": {"effective_coordination_number": 4.95, "oxygen_bond_angstrom": 2.382, "share_of_its_oxygens_on_Si": 0.32, "share_of_its_oxygens_on_Hf": 0.6}, "Zr": {"effective_coordination_number": 5.29, "oxygen_bond_angstrom": 2.118, "share_of_its_oxygens_on_Si": 0.18, "share_of_its_oxygens_on_Hf": 0.45}}, "Si_O_Si_bridges": 43, "oxygens_on_one_Si": 10, "O_O_bonds": 0}, "structure_from_the_learned_potentials": {"cell_angstrom": [10.5, 10.5, 30.0], "elements": "O Si O Si O O Si Si O Si O Si O O O O Si O O O O Si Si O O O Si O O O O O Si O O O O Si O O O O Si O O Si Si Si O O O Si O O Si O O O O O O Si Si O O O O O Si Si Si Si O Hf O O Hf O O O Hf Hf O O O Hf O Hf O Hf O O Hf O O O O Hf O O O O O Hf Hf O O Hf Hf O O Hf Hf O Hf O O Hf O O O O O O O O Hf O Hf O Hf O O O O O O Hf O O O Hf Hf Hf Pr O Pr Zr Pr O Pr O O O O Pr O O O O O O Zr Pr O", "tags": "001110000111110001010111100110010101011101101011111100110110000000000011112222222112121111212222121111112121222222222121111222211122121211112111111111111111111111111", "positions_angstrom": [[10.264, 2.8, 5.706], [2.263, 7.018, 7.25], [0.185, 3.831, 16.951], [8.772, 0.235, 11.86], [3.757, 7.855, 11.298], [3.798, 2.827, 8.495], [10.419, 5.594, 7.746], [8.931, 3.667, 6.215], [3.517, 6.931, 6.247], [10.052, 2.337, 17.022], [5.244, 1.659, 10.366], [3.93, 2.631, 10.093], [8.174, 4.268, 11.869], [5.3, 9.821, 11.244], [2.628, 7.058, 8.831], [5.298, 7.05, 8.071], [6.586, 6.3, 8.664], [8.711, 9.82, 13.165], [7.691, 7.498, 8.728], [8.925, 6.544, 10.877], [1.378, 5.684, 7.067], [1.607, 2.511, 12.061], [4.346, 9.006, 12.266], [8.924, 2.506, 10.077], [10.31, 0.223, 11.151], [4.754, 1.205, 6.554], [3.985, 2.627, 6.891], [7.552, 0.221, 10.696], [1.309, 1.318, 13.115], [5.816, 10.239, 8.525], [1.142, 0.468, 6.336], [9.507, 2.528, 18.628], [9.658, 3.0, 8.776], [0.709, 1.21, 16.687], [2.437, 2.69, 6.343], [2.525, 3.64, 12.778], [10.167, 6.987, 8.522], [7.612, 5.749, 11.448], [4.223, 4.008, 10.899], [5.129, 8.832, 13.672], [7.506, 3.908, 5.429], [1.287, 8.364, 10.767], [6.032, 0.207, 10.109], [3.308, 9.922, 7.646], [0.203, 3.246, 11.75], [5.055, 7.336, 6.484], [0.345, 9.548, 10.144], [9.042, 7.452, 9.563], [6.564, 5.685, 10.17], [8.588, 1.77, 12.495], [9.374, 8.958, 9.88], [3.311, 4.866, 12.0], [1.452, 8.335, 6.742], [1.031, 9.946, 8.743], [2.478, 7.281, 10.459], [2.533, 2.035, 10.764], [5.306, 8.948, 6.26], [2.28, 5.805, 11.123], [6.992, 6.36, 12.749], [5.923, 6.235, 5.618], [10.247, 4.506, 8.928], [1.723, 9.815, 7.321], [6.281, 4.722, 6.19], [6.855, 5.044, 7.679], [4.933, 3.802, 6.262], [8.547, 2.899, 7.598], [9.44, 5.187, 6.525], [0.447, 2.175, 8.191], [0.943, 2.064, 6.622], [4.836, 10.209, 7.219], [2.165, 0.144, 13.846], [9.111, 3.01, 11.603], [2.335, 0.105, 18.867], [0.664, 9.286, 19.059], [0.642, 6.424, 24.508], [0.637, 8.865, 24.57], [9.392, 2.477, 24.147], [2.388, 6.473, 22.549], [4.138, 6.422, 24.506], [2.389, 1.225, 22.565], [2.388, 7.719, 24.138], [2.886, 1.062, 16.948], [7.641, 0.063, 20.869], [9.388, 9.198, 22.756], [6.027, 3.219, 14.751], [5.891, 2.477, 24.147], [4.398, 2.32, 16.854], [5.96, 1.514, 20.419], [2.186, 5.371, 18.749], [2.383, 6.663, 20.346], [5.886, 6.477, 22.549], [5.937, 8.13, 19.136], [0.641, 5.06, 23.031], [2.389, 3.943, 22.75], [7.64, 8.865, 24.571], [0.64, 3.622, 24.566], [4.193, 2.533, 20.388], [9.389, 7.721, 24.14], [6.325, 2.619, 18.557], [4.098, 5.338, 20.815], [5.791, 0.143, 18.99], [6.055, 5.33, 18.92], [0.15, 8.66, 17.241], [9.486, 6.521, 20.492], [4.139, 10.312, 23.047], [0.649, 2.615, 20.6], [9.392, 6.473, 22.552], [0.709, 3.991, 19.052], [7.64, 10.313, 23.05], [5.891, 3.948, 22.752], [7.64, 1.18, 24.524], [2.39, 2.475, 24.148], [0.639, 10.312, 23.048], [9.393, 3.943, 22.748], [7.643, 5.059, 23.029], [0.643, 1.178, 24.524], [4.137, 8.864, 24.568], [9.434, 1.364, 20.441], [4.14, 1.178, 24.523], [2.225, 2.599, 18.571], [7.644, 5.521, 20.881], [4.612, 7.311, 15.983], [0.668, 0.076, 20.891], [5.89, 9.202, 22.76], [7.643, 3.622, 24.562], [5.89, 1.229, 22.565], [5.888, 7.72, 24.138], [7.328, 7.496, 15.455], [7.545, 9.468, 18.94], [8.621, 7.824, 19.333], [4.139, 5.059, 23.031], [2.388, 9.198, 22.757], [0.687, 5.28, 20.867], [9.39, 1.224, 22.566], [0.608, 7.81, 20.443], [7.638, 6.425, 24.502], [4.041, 7.828, 20.684], [2.398, 1.471, 20.435], [9.426, 10.443, 18.972], [4.048, 0.036, 20.895], [4.139, 3.62, 24.564], [7.655, 4.097, 19.056], [4.17, 9.301, 19.217], [5.713, 6.575, 20.448], [2.209, 7.739, 16.194], [6.238, 0.582, 15.252], [5.852, 5.744, 14.537], [6.649, 2.344, 16.434], [4.164, 3.997, 18.523], [7.751, 2.664, 20.599], [9.227, 6.216, 16.596], [1.314, 9.567, 14.663], [3.16, 10.091, 12.662], [0.535, 6.455, 15.597], [3.975, 9.815, 17.062], [5.21, 1.48, 13.584], [4.124, 5.622, 13.114], [3.178, 0.944, 14.865], [9.462, 5.219, 18.912], [7.607, 4.184, 16.96], [2.482, 8.064, 18.719], [8.744, 1.781, 16.199], [5.87, 8.855, 15.71], [9.427, 10.007, 15.413], [7.493, 9.568, 16.987]]}, "structure_after_r2SCAN": {"cell_angstrom": [10.5, 10.5, 30.0], "elements": "O Si O Si O O Si Si O Si O Si O O O O Si O O O O Si Si O O O Si O O O O O Si O O O O Si O O O O Si O O Si Si Si O O O Si O O Si O O O O O O Si Si O O O O O Si Si Si Si O Hf O O Hf O O O Hf Hf O O O Hf O Hf O Hf O O Hf O O O O Hf O O O O O Hf Hf O O Hf Hf O O Hf Hf O Hf O O Hf O O O O O O O O Hf O Hf O Hf O O O O O O Hf O O O Hf Hf Hf Pr O Pr Zr Pr O Pr O O O O Pr O O O O O O Zr Pr O", "tags": "001110000111110001010111100110010101011101101011111100110110000000000011112222222112121111212222121111112121222222222121111222211122121211112111111111111111111111111", "positions_angstrom": [[10.264, 2.8, 5.706], [2.263, 7.018, 7.25], [0.3, 3.928, 16.341], [8.806, 0.261, 11.716], [3.812, 7.846, 11.137], [3.798, 2.827, 8.495], [10.419, 5.594, 7.746], [8.931, 3.667, 6.215], [3.517, 6.931, 6.247], [10.161, 2.441, 16.438], [5.176, 1.628, 10.389], [3.907, 2.677, 10.092], [8.084, 4.258, 11.912], [5.469, 9.77, 11.202], [2.628, 7.058, 8.831], [5.298, 7.05, 8.071], [6.586, 6.3, 8.664], [8.74, 9.736, 12.921], [7.691, 7.498, 8.728], [8.922, 6.456, 10.835], [1.378, 5.684, 7.067], [1.55, 2.615, 11.996], [4.343, 9.022, 12.085], [8.893, 2.567, 10.075], [10.335, 0.293, 11.016], [4.754, 1.205, 6.554], [3.985, 2.627, 6.891], [7.59, 0.342, 10.562], [1.223, 1.336, 12.927], [5.816, 10.239, 8.525], [1.142, 0.468, 6.336], [9.621, 2.67, 18.036], [9.658, 3.0, 8.776], [0.806, 1.289, 16.157], [2.437, 2.69, 6.343], [2.493, 3.665, 12.778], [10.167, 6.987, 8.522], [7.572, 5.739, 11.421], [4.258, 4.001, 10.966], [4.942, 8.846, 13.555], [7.506, 3.908, 5.429], [1.286, 8.343, 10.769], [6.062, 0.233, 10.062], [3.308, 9.922, 7.646], [0.155, 3.373, 11.732], [5.055, 7.336, 6.484], [0.354, 9.529, 10.132], [9.039, 7.424, 9.57], [6.537, 5.652, 10.143], [8.63, 1.751, 12.452], [9.376, 8.918, 9.942], [3.321, 4.892, 12.055], [1.452, 8.335, 6.742], [1.031, 9.946, 8.743], [2.469, 7.259, 10.44], [2.471, 2.146, 10.697], [5.306, 8.948, 6.26], [2.299, 5.8, 11.132], [6.934, 6.459, 12.647], [5.923, 6.235, 5.618], [10.247, 4.506, 8.928], [1.723, 9.815, 7.321], [6.281, 4.722, 6.19], [6.855, 5.044, 7.679], [4.933, 3.802, 6.262], [8.547, 2.899, 7.598], [9.44, 5.187, 6.525], [0.447, 2.175, 8.191], [0.943, 2.064, 6.622], [4.836, 10.209, 7.219], [2.219, 0.187, 13.481], [9.077, 3.05, 11.605], [2.435, 0.196, 18.304], [0.773, 9.36, 18.502], [0.768, 6.548, 23.9], [0.762, 8.99, 23.961], [9.517, 2.602, 23.538], [2.513, 6.598, 21.941], [4.263, 6.547, 23.898], [2.514, 1.35, 21.957], [2.513, 7.844, 23.53], [3.0, 1.17, 16.446], [7.77, 0.214, 20.285], [9.514, 9.322, 22.148], [6.088, 3.255, 14.284], [6.016, 2.602, 23.539], [4.491, 2.428, 16.356], [6.103, 1.658, 19.827], [2.326, 5.473, 18.135], [2.517, 6.764, 19.738], [6.011, 6.602, 21.94], [6.074, 8.268, 18.536], [0.767, 5.185, 22.423], [2.514, 4.068, 22.142], [7.765, 8.99, 23.963], [0.765, 3.747, 23.957], [4.307, 2.63, 19.812], [9.514, 7.846, 23.531], [6.443, 2.756, 17.993], [4.237, 5.445, 20.21], [5.918, 0.28, 18.417], [6.162, 5.466, 18.289], [0.2, 8.602, 16.746], [9.618, 6.617, 19.9], [4.264, 10.437, 22.439], [0.761, 2.739, 20.011], [9.517, 6.598, 21.944], [0.841, 4.106, 18.44], [7.766, 10.438, 22.441], [6.016, 4.073, 22.144], [7.766, 1.305, 23.916], [2.515, 2.6, 23.539], [0.764, 10.437, 22.44], [9.518, 4.068, 22.14], [7.768, 5.184, 22.42], [0.768, 1.303, 23.916], [4.263, 8.988, 23.959], [9.562, 1.511, 19.839], [4.266, 1.302, 23.914], [2.321, 2.697, 17.997], [7.766, 5.622, 20.264], [4.778, 7.289, 15.808], [0.789, 0.187, 20.303], [6.016, 9.326, 22.152], [7.768, 3.747, 23.954], [6.015, 1.354, 21.957], [6.014, 7.844, 23.53], [7.44, 7.5, 15.18], [7.679, 9.612, 18.422], [8.722, 7.999, 18.909], [4.264, 5.184, 22.422], [2.514, 9.323, 22.148], [0.822, 5.375, 20.256], [9.516, 1.349, 21.958], [0.744, 7.9, 19.884], [7.763, 6.55, 23.894], [4.177, 7.923, 20.081], [2.501, 1.572, 19.848], [9.568, 10.58, 18.378], [4.153, 0.143, 20.304], [4.264, 3.745, 23.955], [7.775, 4.244, 18.414], [4.294, 9.41, 18.643], [5.853, 6.69, 19.827], [2.393, 7.773, 15.664], [6.297, 0.613, 14.833], [5.981, 5.681, 14.5], [6.741, 2.34, 15.905], [4.279, 4.087, 18.016], [7.891, 2.809, 19.995], [9.459, 6.266, 15.962], [1.464, 9.568, 14.314], [3.158, 10.17, 12.242], [0.798, 6.483, 14.926], [4.113, 9.913, 16.548], [5.221, 1.525, 13.144], [4.094, 5.665, 13.178], [3.266, 1.033, 14.405], [9.597, 5.372, 18.274], [7.692, 4.317, 16.336], [2.589, 8.172, 18.154], [8.854, 1.868, 15.647], [5.985, 8.872, 15.405], [9.588, 10.093, 15.073], [7.672, 9.717, 16.486]]}, "notes_on_the_results": {"known_limit": "Where our DFT code holds a lanthanide's 4f shell in the core, it uses pslibrary's PAW files with an added f projector. That projector was set by agreement with VASP, so a repeat in VASP isn't wholly independent. "}, "run_times": ["melt and quench of 2 cells with the learned potential PET-MAD, 64 runs (165 atoms): 2,134 to 5,197 s each on 4 vCPUs (AMD EPYC, Intel Xeon).", "r²SCAN relaxation in our DFT code, 128 runs (165 atoms): 143 to 984 s each on 16 vCPUs (AMD EPYC, Intel Xeon).", "HSE06 single point in our DFT code, 4 runs (165 atoms): 661 to 1,002 s each on 16 vCPUs (AMD EPYC, Intel Xeon)."]}